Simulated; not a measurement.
{"series": "on θ-TaN(0001), with a full layer of NH in the places of the next N: TaL₅ binds at N–H and loses L as HL", "what_changes": "the ligand L", "about": "These values are gathered from the members' own records, and the series may have further members that aren't given here. A pair of members is compared in the methods that have both. The methods disagree on it if two put it in opposite orders, each by more than any stated margin, and it's otherwise too close to tell if one is within that margin. Signs are counted likewise. A percentage is null where the mean size is within the margin. Agreement between methods doesn't show that they're right.", "quantities": [{"quantity": "the adsorption energy, in eV", "methods_and_checks": ["Plane-wave PAW DFT on slabs in the DFT code, with no zero-point terms. A learned potential proposed the structures, r²SCAN+rVV10 converged them, and any other method is a single point on those. This sort of step missed our check against measurements. Against 4 measured apparent activation energies, of silanes with silica's OH and of water with Al–CH₃, with zero-point terms added, r²SCAN+rVV10 was off by 0.27 eV on average (31% of their mean size), and too low in 2. On the same structures the error was 0.26 eV (30%) in HSE06-D3(BJ), 0.28 eV (33%) in rev-vdW-DF2, 0.48 eV (56%) in RPBE. Of 5 differences over 0.3 eV between those cases, r²SCAN+rVV10 had the right sign in 3, and was off by 0.45 eV (55%) on average. One reference was measured in supercritical CO₂, and one is our slope through two measured rates. No barrier of a metal precursor, or on a nitride, was checked. As a rough test of energies, one molecule's ligand exchanges in r²SCAN+rVV10 released this share of a whole cycle's measured heat, which includes the film's condensation: 72% for Al₂O₃. RPBE has no dispersion term, so can put a state that dispersion binds, as it does a large adsorbed molecule, far too high. The methods' agreement is therefore also counted without it."], "members": [{"member": "Cl", "note": "Its own record lists a doubt. Its path starts with one bond already parted, for which no saddle was located. Its largest rise ends at a product far above its lowest. The program warned of one of its states in rev-vdW-DF2 and RPBE.", "r²SCAN+rVV10": -1.02, "rev-vdW-DF2": -0.73}, {"member": "F (monomer)", "note": "Its own record lists a doubt.", "r²SCAN+rVV10": -1.4, "rev-vdW-DF2": -0.86, "RPBE": 0.2}, {"member": "NMe₂", "note": "Its own record lists a doubt.", "r²SCAN+rVV10": -1.09, "rev-vdW-DF2": -0.81, "RPBE": 0.68}]}, {"quantity": "the reaction energy, in eV", "methods_and_checks": ["Plane-wave PAW DFT on slabs in the DFT code, with no zero-point terms. A learned potential proposed the structures, r²SCAN+rVV10 converged them, and any other method is a single point on those. This sort of step missed our check against measurements. Against 4 measured apparent activation energies, of silanes with silica's OH and of water with Al–CH₃, with zero-point terms added, r²SCAN+rVV10 was off by 0.27 eV on average (31% of their mean size), and too low in 2. On the same structures the error was 0.26 eV (30%) in HSE06-D3(BJ), 0.28 eV (33%) in rev-vdW-DF2, 0.48 eV (56%) in RPBE. Of 5 differences over 0.3 eV between those cases, r²SCAN+rVV10 had the right sign in 3, and was off by 0.45 eV (55%) on average. One reference was measured in supercritical CO₂, and one is our slope through two measured rates. No barrier of a metal precursor, or on a nitride, was checked. As a rough test of energies, one molecule's ligand exchanges in r²SCAN+rVV10 released this share of a whole cycle's measured heat, which includes the film's condensation: 72% for Al₂O₃. RPBE has no dispersion term, so can put a state that dispersion binds, as it does a large adsorbed molecule, far too high. The methods' agreement is therefore also counted without it."], "members": [{"member": "Cl", "note": "Its own record lists a doubt. Its largest rise ends at a product far above its lowest.", "r²SCAN+rVV10": -1.22, "rev-vdW-DF2": -0.84}, {"member": "F (monomer)", "note": "Its own record lists a doubt.", "r²SCAN+rVV10": -0.99, "rev-vdW-DF2": -0.65, "RPBE": 0.12}, {"member": "NMe₂", "note": "Its own record lists a doubt.", "r²SCAN+rVV10": -0.64, "RPBE": 1.94}]}]}